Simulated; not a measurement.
{"material": "amorphous Ge₂₄Sb₂₃Te₅₃", "family": "chalcogenide glasses", "design": {"Ge": 24, "As": 0, "Sb": 23, "Si": 0, "Ga": 0, "chalcogens": {"Te": 100}}, "nominal_atomic_percent": {"Ge": 24, "Sb": 23, "Te": 53.0}, "method": "A learned potential (a NEP fitted to r²SCAN-D3) cooled 16 melts of about 400 atoms from 1400 K at 0.5 K/ps in LAMMPS. The melts were cooled under 0.1 GPa, which was then released. The densities and neighbours are the potential's, at 300 K, over the 13 that stayed amorphous. The mean coordination counts an atom's neighbours, which lie within 1.18 times the sum of the covalent radii. The neighbours are counted in the same way. The rest are means over small cells, which the potential quenched faster. r²SCAN-D3 in the DFT code relaxed the atoms without spin, in a cell whose volume the potential had set, and HSE06 was run on the result. A gap lies between a cell's highest filled and lowest empty levels at Γ. The gap without tail states leaves about four orbitals per hundred atoms out of each band. The formation energy is from the elements' crystals, with no correction. The quench is many orders of magnitude faster than any real melt's, and the glass has no hydrogen or pores, so a deposited film may be denser or lighter. This composition may crystallise or unmix when it is really melted. In tests r²SCAN-D3 lowered the potential's resting cells by 20 to 75 meV/atom, so the potential's structures are approximate.", "check_against_measurements": {"summary": "This method's density was compared with 44 bulk chalcogenide glasses. It was 5% low on average and 12% low at worst, and a change between any two was off by 4.4% (root mean square). Between like glasses of one series it did no better than keeping the volume of an atom constant. The error follows the composition, for a reason that is unchecked. Ge–As–Se glasses with at most 25% Ge and at least 60% Se were 6 to 10% too light and GeS₂ 12%, while selenides with 33 to 40% Ge were within 2%, glasses with Ga within about 3%, and tellurides 0 to 5% too light. The number density is the same quantity over the known mean mass, so it has the same errors. No deposited film was compared, and nor was any gap, formation energy or coordination number.", "properties": {"density": {"bar": "met", "least_change_taken_as_resolved": "13%"}, "number density": {"bar": "met", "least_change_taken_as_resolved": "13%"}}}, "density_g_per_cm3": {"mean": 5.797, "standard_error": 0.017}, "atoms_per_nm3": {"mean": 30.878, "standard_error": 0.091}, "mean_coordination": {"mean": 3.185, "standard_error": 0.023}, "formation_energy_ev_per_atom": {"mean": 0.025, "standard_error": 0.002}, "r2scan_gap_ev": {"mean": 0.414, "standard_error": 0.046}, "r2scan_gap_without_tail_states_ev": {"mean": 0.916, "standard_error": 0.023}, "hse06_gap_ev": {"mean": 0.601, "standard_error": 0.059}, "hse06_gap_without_tail_states_ev": {"mean": 1.171, "standard_error": 0.024}, "each_glass_density_g_per_cm3": [5.846, 5.75, 5.697, 5.758, 5.761, 5.863, 5.781, 5.842, 5.84, 5.729, 5.918, 5.785, 5.796], "neighbours": {"Ge": {"Ge": {"number": 0.37, "distance_angstrom": 2.571}, "Sb": {"number": 0.215, "distance_angstrom": 2.79}, "Te": {"number": 3.022, "distance_angstrom": 2.788}}, "Sb": {"Ge": {"number": 0.224, "distance_angstrom": 2.79}, "Sb": {"number": 0.477, "distance_angstrom": 2.992}, "Te": {"number": 3.072, "distance_angstrom": 2.996}}, "Te": {"Ge": {"number": 1.369, "distance_angstrom": 2.788}, "Sb": {"number": 1.333, "distance_angstrom": 2.996}, "Te": {"number": 0.037, "distance_angstrom": 3.061}}}, "small_cells": {"asked": 6, "relaxed": 6, "with_hse06": 6, "whose_relaxation_ended_early": 0, "with_crystalline_order": 0}, "run_times": ["a learned potential's quench at 0.5 K/ps in LAMMPS, 4 melts to a run, 4 runs (400 atoms): 7,332 to 8,342 s each on 4 vCPUs (AMD EPYC).", "a learned potential's quench of 6 small cells in LAMMPS (79 atoms): 287 s on 4 vCPUs (AMD EPYC).", "r²SCAN-D3 relaxation, 6 runs (78 to 79 atoms): 100 to 502 s each on 16 vCPUs (AMD EPYC, Intel Xeon).", "r²SCAN-D3 single point, 6 runs (78 to 79 atoms): 10 to 13 s each on 16 vCPUs (AMD EPYC).", "HSE06 single point, 6 runs (78 to 79 atoms): 34 to 54 s each on 16 vCPUs (AMD EPYC, Intel Xeon)."]}